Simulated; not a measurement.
{"film": "amorphous Ga₂O₃", "guest": "Ta", "charge": "+5", "method": "Plane-wave PAW DFT in our DFT code, at Γ, in fixed periodic cells with one added atom of the guest. Many starts were proposed by a learned potential, and r²SCAN found every structure here, with a cutoff of 330 eV, coarse grids and a held total spin. Energies are single points at those structures, with a free spin and the program's search for lower electronic states, in r²SCAN, r²SCAN+rVV10 and PBEsol at 570 eV, and in HSE06 and DD-PBE0 at 510 eV. (The cutoffs are smooth, and the program's warnings quote their upper ends, 10% higher.) Another method may prefer another site, spin or path than r²SCAN's. DD-PBE0 is PBE0 with 1/ε∞ of exact exchange, here 0.29. A full shell with a wide gap was tested for a magnetic state only in r²SCAN. There is no spin–orbit coupling, and no thermal or zero-point term. A cell's highest filled and lowest empty Kohn–Sham levels are given where they lie at the guest, shifted for its images, which can put them outside the gap.", "cells": "The film is modelled by 6 periodic cells, with no surface, which were chosen from 8 for a low energy and a wide gap. First the learned potential PET-MAD-S 1.6 quenched them from the melt at a median rate of about 50 K/ps, with springs to keep hot anions from pairing. r²SCAN, in an earlier build of our DFT code, then aged each by keeping whichever of over 100 local disturbances lowered it, and r²SCAN+rVV10 relaxed it to zero stress. This record uses 2 of them.", "check_against_measurements": "This film and charge haven't been checked. In the method's main check, which it missed, singly charged ions' barriers in SiO₂ and As₂Se₃ were about a quarter too low. Six looser comparisons were from 56% too low to 31% too high, and four disputed or doubtful measurements were missed by factors of 2 to 9.", "known_errors": "Cells' barriers scatter by a median 21% of their mean. A missed chain leaves a barrier too high, and a missed site too low. Searched twice as hard from another seed, 11 barriers under 2.8 eV moved by a mean of 7% (37% at worst). Higher ones are usually too high: 11 moved by a mean of 12% (39% at worst), mostly downwards. The RPA, at r²SCAN's structures, differed from 113 full shells' barriers by a mean of 4%, and VASP's r²SCAN from 14 barriers by 1%. In cells four times as large, 9 barriers at charge +1 moved by a mean of 1.4%, and 3 other saddles weren't found again. Real films have rarer and deeper traps, and other defects, than a few small cells do.", "film_alone": {"atoms_in_a_cell": {"Ga": 42, "O": 63}, "density_g_per_cm3": 5.33, "r²SCAN_permittivity_at_Γ_as_a_median_of_three_cells": {"static": 11.27, "optical": 3.47}, "gap_at_Γ_eV": {"r²SCAN": 2.6, "r²SCAN+rVV10": 2.55, "PBEsol": 1.95, "HSE06": 3.78, "DD-PBE0": 4.93}}, "definitions": "A cell's barrier is the highest top on the lowest chain of hops found that takes the guest from its lowest site to a site at least 10 Å away, and counts from the lowest site. The search, in r²SCAN, pulled the guest from the low sites in many directions, ran elastic bands between some of them, converged the saddles that mattered, and relaxed to both sides of each. The other methods were run only at the first site and r²SCAN's one or two highest tops, so they can miss their own highest. It's that atom's own barrier, with no field and no other defect. The charge is the whole cell's, and the barrier has no correction for its images. The film's strain energy is that of its atoms as they stand, with the guest taken away, over the untouched film. Its lasting change compares the last site with the first, each emptied and relaxed. Two of the film's atoms count as bonded up to 0.33 Å over their covalent radii's sum, unless both are Si, Ge, B or P and they share two or more N, O or C neighbours. A bond is listed as broken or made only if their distance also changes by over 0.5 Å, and a metal's contacts with metals, Si or Ge aren't listed.", "this_charge's_mean_energy_over_the_stablest_at_mid-gap_eV": {"r²SCAN": 0.0, "HSE06": 0.0}, "mean_barrier_eV": {"r²SCAN": 6.96, "r²SCAN+rVV10": 6.93, "PBEsol": 6.35, "HSE06": 7.08, "DD-PBE0": 7.19}, "methods_spread_percent_of_r²SCAN's": 12, "methods_agree_on_the_cells'_order": true, "rates": {"about": "log₁₀ of the rate a second of such a move, from each method's mean barrier, with an assumed prefactor of 10¹³ a second, no field, and the film and the charge unchanged. An error of 0.2 eV is 1.5 powers of ten at 400 °C.", "100 °C": {"r²SCAN": -81.0, "r²SCAN+rVV10": -80.6, "PBEsol": -72.8, "HSE06": -82.6, "DD-PBE0": -84.1, "r²SCAN's_slowest_and_fastest_cells": [-89.8, -72.3]}, "400 °C": {"r²SCAN": -39.1, "r²SCAN+rVV10": -38.9, "PBEsol": -34.5, "HSE06": -40.0, "DD-PBE0": -40.8, "r²SCAN's_slowest_and_fastest_cells": [-44.0, -34.3]}}, "by_cell": {"cell 1": {"search": "6 paths that a learned potential proposed, 240 pulls and 18 bands met 278 sites and 42 converged saddles, in 19,044 force calls, of which the last 2,758 gained little or nothing.", "barrier_eV": {"r²SCAN": 6.32, "r²SCAN+rVV10": 6.31, "PBEsol": 5.78, "HSE06": 6.35, "DD-PBE0": 6.44, "RPA on r²SCAN's orbitals, at Γ only, with a screening cutoff of 400 eV": 6.48}, "r²SCAN": {"lowest_site": {"film's_bonds_changed": {"broken": {"Ga–O": 8}, "made": {"Ga–O": 6}}, "neighbours_Å": "O 1.85, O 1.87, O 1.93, O 1.94, O 2.35, O 2.37", "guest's_Bader_charge_e": 3.01, "cell's_moment_μB": 0, "film's_strain_energy_eV": 11.04}, "highest_top": {"distance_from_the_lowest_site_Å": 7.1, "film's_bonds_changed_since_then": {"broken": {"Ga–O": 13}, "made": {"Ga–O": 9}}, "neighbours_Å": "O 1.87, O 1.88, O 1.94, O 1.97, O 2.22, O 2.47, O 2.59", "guest's_Bader_charge_e": 3.01, "cell's_moment_μB": 0, "film's_strain_energy_eV": 16.01, "atoms_within_3.6_Å_of_the_guest_xyz": "O -0.12 0.38 1.83; O 1.79 -0.55 0.10; O -0.56 1.57 -0.98; O -0.50 -1.91 0.11; O -2.20 0.09 0.31; O 0.72 -0.36 -2.33; O 1.47 2.07 0.48; Ga -2.15 -1.77 1.14; Ga -2.08 1.71 1.35; Ga 2.80 0.90 0.95; Ga 1.38 1.49 -2.44; Ga 0.21 3.32 -0.19; Ga 2.63 -1.94 1.03; Ga 0.42 -3.40 -0.58; O -2.40 0.19 -2.55; Ga -1.76 1.90 -2.42; Ga -0.72 -0.26 3.49; O -1.05 3.23 1.16"}, "hops": [{"neighbours_at_the_top_Å": "O 1.86, O 1.91, O 1.95, O 1.95, O 2.20, O 2.31", "neighbours_there_Å": "O 1.89, O 1.97, O 1.98, O 2.05, O 2.07, O 2.36, O 2.41", "guest_moves_Å": 3.9, "film's_largest_move_Å": 2.3, "lesser_sites_passed": 4}, {"top_is": "the highest point of a pull or a band, as no saddle converged", "neighbours_at_the_top_Å": "O 1.87, O 1.88, O 1.94, O 1.97, O 2.22, O 2.47, O 2.59", "neighbours_there_Å": "O 1.81, O 1.92, O 1.96, O 1.97, O 2.14, O 2.42", "guest_moves_Å": 4.2, "film's_largest_move_Å": 1.9, "lesser_sites_passed": 2}, {"top_is": "the highest point of a pull or a band, as no saddle converged", "neighbours_at_the_top_Å": "O 1.84, O 1.96, O 2.02, O 2.09, O 2.13, O 2.46, O 2.65", "neighbours_there_Å": "O 1.83, O 1.89, O 1.97, O 1.98, O 2.06, O 2.44", "guest_moves_Å": 0.2, "film's_largest_move_Å": 2.7, "lesser_sites_passed": 7}, {"top_is": "the highest point of a pull or a band, as no saddle converged", "neighbours_at_the_top_Å": "O 1.81, O 1.90, O 1.92, O 1.95, O 2.32, O 2.48", "neighbours_there_Å": "O 1.81, O 1.92, O 1.95, O 1.95, O 2.06", "guest_moves_Å": 0.7, "film's_largest_move_Å": 1.6, "lesser_sites_passed": 2}, {"top_is": "the highest point of a pull or a band, as no saddle converged", "neighbours_at_the_top_Å": "O 1.85, O 1.91, O 1.94, O 1.96, O 2.15, O 2.85", "neighbours_there_Å": "O 1.85, O 1.93, O 1.94, O 2.08, O 2.10, O 2.27", "guest_moves_Å": 0.5, "film's_largest_move_Å": 0.9}, {"neighbours_at_the_top_Å": "O 1.88, O 1.94, O 1.96, O 2.04, O 2.25, O 2.25, O 2.76", "neighbours_there_Å": "O 1.87, O 1.93, O 1.97, O 2.06, O 2.10, O 2.11", "guest_moves_Å": 2.2, "film's_largest_move_Å": 1.5}], "film's_bonds_changed_at_the_end": {"broken": {"Ga–O": 28}, "made": {"Ga–O": 23}}, "lasting_change_in_the_film_eV": 1.82}}, "cell 2": {"search": "331 pulls and 13 bands met 300 sites and 15 converged saddles, in 20,890 force calls, of which the last 5,696 gained little or nothing. It had gone on from a lower site that was found after it first ended.", "barrier_eV": {"r²SCAN": 7.61, "r²SCAN+rVV10": 7.54, "PBEsol": 6.91, "HSE06": 7.82, "DD-PBE0": 7.93}, "r²SCAN": {"lowest_site": {"film's_bonds_changed": {"broken": {"Ga–O": 25}, "made": {"Ga–O": 22}}, "neighbours_Å": "O 1.84, O 1.85, O 1.85, O 2.08, O 2.36, O 2.96", "guest's_Bader_charge_e": 2.97, "cell's_moment_μB": 0, "film's_strain_energy_eV": 11.31}, "highest_top": {"distance_from_the_lowest_site_Å": 9.6, "film's_bonds_changed_since_then": {"broken": {"Ga–O": 16}, "made": {"Ga–O": 20}}, "neighbours_Å": "O 1.90, O 2.00, O 2.02, O 2.11, O 2.11, O 2.35, O 2.71", "guest's_Bader_charge_e": 2.99, "cell's_moment_μB": 0, "highest_filled_level": {"over_the_film's_valence_edge_eV": -0.6, "share_on_the_guest": 0.01}, "film's_strain_energy_eV": 15.35}, "hops": [{"top_eV": 4.21, "neighbours_at_the_top_Å": "O 1.90, O 1.94, O 1.96, O 1.99, O 2.04, O 2.60", "next_site_eV": 1.74, "neighbours_there_Å": "O 1.84, O 1.87, O 2.03, O 2.03, O 2.12, O 2.20", "guest_moves_Å": 3.1, "film's_largest_move_Å": 1.5, "lesser_sites_passed": 6}, {"top_eV": 5.85, "top_is": "the highest point of a pull or a band, as no saddle converged", "neighbours_at_the_top_Å": "O 1.80, O 1.85, O 1.99, O 2.00, O 2.06, O 2.94", "next_site_eV": 1.94, "neighbours_there_Å": "O 1.85, O 1.86, O 1.97, O 1.99, O 2.06", "guest_moves_Å": 1.9, "film's_largest_move_Å": 2.0}, {"top_eV": 4.65, "top_is": "the highest point of a pull or a band, as no saddle converged", "neighbours_at_the_top_Å": "O 1.86, O 1.94, O 1.95, O 1.96, O 2.14, O 2.90", "next_site_eV": 2.24, "neighbours_there_Å": "O 1.81, O 1.98, O 2.04, O 2.08, O 2.15, O 2.20", "guest_moves_Å": 1.5, "film's_largest_move_Å": 1.5, "lesser_sites_passed": 2}, {"top_eV": 6.23, "top_is": "the highest point of a pull or a band, as no saddle converged", "neighbours_at_the_top_Å": "O 1.81, O 1.89, O 1.92, O 1.97, O 2.21, O 2.85", "next_site_eV": 2.16, "neighbours_there_Å": "O 1.92, O 1.92, O 1.95, O 2.05, O 2.10, O 2.12", "guest_moves_Å": 2.4, "film's_largest_move_Å": 3.8, "lesser_sites_passed": 2}, {"top_eV": 5.28, "top_is": "the highest point of a pull or a band, as no saddle converged", "neighbours_at_the_top_Å": "O 1.79, O 1.89, O 1.92, O 2.01, O 2.56, O 2.79", "next_site_eV": 3.09, "neighbours_there_Å": "O 1.85, O 1.90, O 1.92, O 2.04, O 2.06, O 2.84", "guest_moves_Å": 1.5, "film's_largest_move_Å": 1.8}, {"top_eV": 7.61, "top_is": "the highest point of a pull or a band, as no saddle converged", "neighbours_at_the_top_Å": "O 1.90, O 2.00, O 2.02, O 2.11, O 2.11, O 2.35, O 2.71", "next_site_eV": 3.16, "neighbours_there_Å": "O 1.86, O 2.01, O 2.02, O 2.02, O 2.02, O 2.10", "guest_moves_Å": 2.9, "film's_largest_move_Å": 1.8, "lesser_sites_passed": 1}], "film's_bonds_changed_at_the_end": {"broken": {"Ga–O": 20}, "made": {"Ga–O": 19}}, "lasting_change_in_the_film_eV": 2.61}}}, "doubts": ["Some of these results are doubtful; see the notes after them."], "notes_on_the_results": {"doubts": ["The highest top in cell 1 is the highest point of a pull or a band, as no saddle converged, so it's rough, and more often too high than too low.", "In cell 1 the guest leaves the film damaged, so a lower way probably exists, which may be a collective one.", "The highest top in cell 2 is the highest point of a pull or a band, as no saddle converged, so it's rough, and more often too high than too low.", "In cell 2 the guest leaves the film damaged, so a lower way probably exists, which may be a collective one."]}, "run_times": ["further relaxations at one charge, in r²SCAN at the searches' cutoff, in our DFT code, 2 runs (106 atoms): 78 to 81 s each on one H100.", "a stretch of the search for hops, in r²SCAN at the searches' cutoff, in our DFT code, 7 runs (106 atoms): 302 to 982 s each on one H100.", "searches for saddles and their ends with a learned potential, and not DFT, 6 runs (106 atoms): 471 to 811 s each on one shared H100.", "saddles from proposed paths, in r²SCAN at the searches' cutoff, in our DFT code (106 atoms): 196 s on one H100.", "bands that could complete a lower chain, in r²SCAN at the searches' cutoff, in our DFT code, 4 runs (106 atoms): 42 to 74 s each on one H100.", "single points in r²SCAN, with the search for lower states, in our DFT code, 9 runs (105 to 106 atoms): 89 to 1,116 s each on 8 vCPUs (AMD EPYC 9755).", "single points in r²SCAN, then r²SCAN+rVV10, then PBEsol, with the search for lower states, in our DFT code, 4 runs (106 atoms): 117 to 169 s each on 8 vCPUs (AMD EPYC 9755).", "single points in HSE06, then DD-PBE0, with the search for lower states, in our DFT code, 4 runs (106 atoms): 18 to 34 s each on one H100.", "relaxations of the film with the guest taken out, in r²SCAN at the searches' cutoff, in our DFT code, 3 runs (105 atoms): 398 to 668 s each on 4 vCPUs (AMD EPYC 9755).", "single point with r²SCAN, then the RPA, in our DFT code, 2 runs (106 atoms): 33 s each on one H100."]}